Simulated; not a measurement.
{"formula": "La2PTe", "space_group": "R-3m", "property": "relaxed structure and formation energy", "method": {"name": "r²SCAN+rVV10", "program": "dft"}, "notes": ["A learned potential took the relaxation's first steps, and DFT finished it. No distortion of lower symmetry was looked for, except any that an order of spins or orbitals brings, so the crystal may be unstable against one.", "The values with spin–orbit coupling rest on a further run, with no atom moved. All the others leave it out.", "The hull is built from a list of measured and predicted phases of these elements, in the same method. Most of those were relaxed by a learned potential and then loosely by DFT, which in a few left the potential's cell as it was.", "The states at the Fermi level are averaged over about 0.1 eV.", "The formation energy is relative to double hcp La, black P (measured enthalpies usually start from red P or else from white P, which lies higher) and trigonal Te.", "Our list of phases has no other structure of this formula, so none was compared."], "structure": {"cell": {"a": 4.358, "c": 22.256}, "sites": [["La", "6c", 0, 0, 0.261], ["P", "3a", 0, 0, 0], ["Te", "3b", 0, 0, 0.5]], "relaxed_in": "r²SCAN+rVV10", "before_relaxation": {"source": "a calculated one from the Alexandria database", "space_group": "R-3m", "cell": {"a": 4.358, "c": 22.371}, "sites": [["La", "6c", 0, 0, 0.2613], ["P", "3a", 0, 0, 0], ["Te", "3b", 0, 0, 0.5]]}}, "values": {"formation_energy_eV_per_atom": -1.914, "energy_above_hull_meV_per_atom": 0, "cohesive_energy_eV_per_atom": 5.54, "band_gap_eV": 0.0, "states_at_fermi_level_per_eV_per_atom": 0.44, "unenhanced_sommerfeld_coefficient_mJ_per_K2_per_mol_of_atoms": 1.04, "density_g_per_cm3": 5.94, "volume_Å3_per_atom": 30.5, "magnetic_order": "none", "formation_energy_with_spin_orbit_eV_per_atom": -1.912, "band_gap_with_spin_orbit_eV": 0.0, "states_at_fermi_level_with_spin_orbit_per_eV_per_atom": 0.44, "dimensions_of_bonding": 3, "is_polar": false, "nearest_neighbours_Å": {"La–P": 2.99, "La–Te": 3.28}, "neighbours": {"La": "3 P at 2.99 Å and 3 Te at 3.28 Å [LaP₃Te₃ octahedron, angles 83 to 94°]", "P": "6 La at 2.99 Å", "Te": "6 La at 3.28 Å"}, "lowest_mixture_of_other_formulas": [{"formula": "La3PTe2", "space_group": "C2/m", "share_of_atoms": 0.5, "formation_energy_eV_per_atom": -1.892, "structure_is_from": "Alexandria"}, {"formula": "La3P2Te", "space_group": "P-3m1", "share_of_atoms": 0.5, "formation_energy_eV_per_atom": -1.9, "structure_is_from": "OQMD"}], "energy_above_that_mixture_meV_per_atom": -18}, "notes_on_the_results": {"notes": ["Through its 3 P and 3 Te, La shares edges with 12 La, and corners with 6 La (La–P/Te–La 180°).", "The relaxed crystal is itself among the listed phases, one from Alexandria.", "No lower state came from starting with parallel spins."], "on_the_method": {"known_error": "On compounds with a large volume per atom in our tests, it missed measured formation enthalpies by 0.06 eV per atom and volumes by 1.7% on average. Its competing phases and elements may have used any of our builds. Put on one zero, their energies agreed within 0.13 meV per atom in nine of ten, but about one magnetic run in fifty ended in another state."}}, "run_times": {"relaxation_and_ground_state": ["The learned potential PET-MAD, first guess at the structure, which DFT may not use (4 atoms): 16 s on 4 vCPUs (AMD EPYC).", "r²SCAN+rVV10 single point, 4 runs (4 atoms): from 7 s (81 k-points, spin-polarised) to 9 s (256 k-points, spin-polarised, light settings) on 4 vCPUs (AMD EPYC), summing to 31 s.", "r²SCAN+rVV10 relaxation (4 atoms, 338 k-points, 4 steps): 11 s on 4 vCPUs (AMD EPYC).", "r²SCAN+rVV10 relaxation (4 atoms, 2,025 k-points, 5 steps): 13 s on 16 vCPUs (AMD EPYC).", "r²SCAN+rVV10 single point with band energies (4 atoms, 392 k-points, bands at 180 k-points): 10 s on 4 vCPUs (AMD EPYC).", "r²SCAN+rVV10 single point with density of states (4 atoms, 1,323 k-points): 9 s on 16 vCPUs (AMD EPYC).", "r²SCAN+rVV10+SOC single point with density of states (4 atoms, 1,323 k-points): 17 s on 16 vCPUs (AMD EPYC).", "Together these used 15 vCPU-minutes."]}}